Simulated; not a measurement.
{"formula": "InGaVF6", "space_group": "P312", "property": "phonon spectrum", "method": {"name": "harmonic phonons by finite displacements in r²SCAN+U", "program": "The DFT code for the forces and phonopy 4.13 for the interpolation, with our own scripts for the force constants and sums", "known_error": "In our tests of r²SCAN on magnetic insulators, mostly with a U, the highest optical frequency at Γ, without any longitudinal shift, was typically 1% from the measured one and at worst 35% (17 crystals), and the entropy, which lacks the spins' part, up to 22% too low (4)."}, "notes": ["The force constants are from frozen waves at 6 distinct wavevectors, on a superlattice that is at least 10 Å across.", "Its magnetic state has less symmetry than its space group, as has any distortion that comes with it, which can split modes, and where it makes two kinds of one named point, the softer is listed.", "The LO–TO splitting is from Born charges and ε∞ found by perturbation theory with PBEsol+U, on the crystal as relaxed in PBEsol+U, with a U of 2.4 eV on V, so the longitudinal modes and the highest frequency are less sure than the rest.", "The optical frequencies at Γ are without the shift of the longitudinal modes.", "The sums over the modes are given whether or not the crystal survives to each temperature, and leave out anharmonicity, thermal expansion and the spins' part.", "An instability between the calculated wavevectors could be missed, as could a weak one to a uniform strain.", "The Debye temperature is that of a Debye spectrum with the same mean frequency, and can lie far from the usual one, which rests on the sound waves.", "The dispersion's lines are in the reciprocal axes of the conventional cell, and run from Γ up to the wave that doubles the primitive cell. A point with * is interpolated, which is least sure for the lowest branches, and can make a real mode imaginary. At ζ = 0 the longitudinal modes have their shift for that direction. The moments make some equivalent directions unlike. Each line is only one of those, and its indices don't say which.", "The remaining notes are on the crystal's structure and ground state.", "In our tests on five chlorides and bromides, the gap in r²SCAN with a U was up to 1.5 eV too narrow. We have tested no fluoride, whose gap may be several eV too narrow.", "r²SCAN+U can choose the wrong magnetic order, or give one to a crystal that really has none."], "caution": "The crystal's structure or ground state is in some doubt; see the notes after the results.", "structure": {"cell": {"a": 5.356, "c": 5.915}, "sites": [["In", "1a", 0, 0, 0], ["Ga", "1d", "1/3", "2/3", 0.5], ["V", "1f", "2/3", "1/3", 0.5], ["F", "6l", 0.0262, 0.384, 0.3212]], "relaxed_in": "r²SCAN+U (U = 1 eV on V)", "starting_structure": "a calculated one from the Alexandria database"}, "values": {"has_imaginary_modes": false, "highest_frequency_cm-1": 514, "optical_frequencies_at_gamma_cm-1": [55, 55, 56, 119, 130, 130, 178, 198, 217, 217, 273, 273, 318, 318, 346, 346, 388, 388, 399, 411, 436, 472, 472, 504], "highest_longitudinal_frequency_at_gamma_cm-1": 513, "frequencies_at_zone_boundary_cm-1": {"L": [34, 44, 47, 49, 66, 79, 119, 150, 153, 166, 179, 196, 213, 247, 276, 336, 341, 346, 367, 389, 395, 408, 419, 441, 479, 481, 510], "A": [36, 36, 44, 44, 66, 97, 128, 128, 133, 184, 192, 218, 218, 272, 272, 330, 330, 351, 351, 387, 387, 410, 414, 464, 464, 502, 509], "M": [39, 42, 46, 58, 70, 79, 121, 143, 162, 174, 174, 199, 211, 247, 275, 340, 343, 347, 362, 378, 396, 418, 421, 439, 465, 503, 514]}, "dispersion_cm-1": {"(ζ, 0, 0)": {"ζ = 0": [0, 0, 0, 55, 56, 75, 119, 130, 130, 178, 198, 217, 222, 273, 276, 318, 325, 346, 346, 388, 399, 411, 436, 436, 472, 504, 513], "ζ = 1/4*": [20, 34, 54, 58, 58, 94, 107, 132, 133, 171, 188, 220, 225, 253, 270, 333, 335, 346, 352, 385, 395, 416, 429, 437, 469, 504, 513], "ζ = 1/2": [39, 42, 46, 58, 70, 79, 121, 143, 162, 174, 174, 199, 211, 247, 275, 340, 343, 347, 362, 378, 396, 418, 421, 439, 465, 503, 514]}, "(ζ, ζ, 0)": {"ζ = 0": [0, 0, 0, 55, 56, 75, 119, 130, 130, 178, 198, 217, 222, 273, 276, 318, 325, 346, 346, 388, 399, 411, 436, 436, 472, 504, 513], "ζ = 1/3*": [45, 49, 51, 61, 72, 90, 121, 129, 152, 161, 182, 210, 230, 245, 257, 336, 350, 353, 355, 374, 405, 410, 422, 439, 483, 490, 512], "ζ = 1/2": [39, 42, 46, 58, 70, 79, 121, 143, 162, 174, 174, 199, 211, 247, 275, 340, 343, 347, 362, 378, 396, 418, 421, 439, 465, 503, 514]}, "(0, 0, ζ)": {"ζ = 0": [0, 0, 0, 55, 55, 105, 130, 130, 130, 178, 198, 217, 217, 273, 273, 318, 318, 346, 346, 388, 388, 411, 413, 472, 472, 501, 504], "ζ = 1/4*": [21, 22, 44, 51, 52, 103, 129, 129, 131, 180, 196, 217, 217, 272, 273, 324, 325, 346, 349, 387, 388, 411, 414, 466, 470, 502, 506], "ζ = 1/2": [36, 36, 44, 44, 66, 97, 128, 128, 133, 184, 192, 218, 218, 272, 272, 330, 330, 351, 351, 387, 387, 410, 414, 464, 464, 502, 509]}}, "density_of_states": {"bin_width_cm-1": 40, "percent_of_modes": [4, 15, 7, 8, 8, 7, 7, 0, 14, 8, 9, 6, 7]}, "mean_frequency_cm-1": 257, "mean_frequency_by_element_cm-1": {"In": 52, "Ga": 250, "V": 255, "F": 293}, "debye_temperature_of_the_mean_frequency_K": 494, "widest_gap_cm-1": 42, "branch_groups": [{"branches": 13, "range_cm-1": [0, 235], "kinetic_energy_percent": {"F": 55, "In": 23, "V": 11, "Ga": 11}}, {"branches": 2, "range_cm-1": [242, 276], "kinetic_energy_percent": {"F": 55, "Ga": 29, "V": 16}}, {"branches": 12, "range_cm-1": [318, 514], "kinetic_energy_percent": {"F": 82, "V": 10}}], "zero_point_energy_meV_per_atom": 47.9, "vibrational_free_energy_meV_per_atom": {"50 K": 47, "100 K": 43, "200 K": 28, "298 K": 3, "600 K": -113, "1000 K": -323}, "vibrational_entropy_J_per_K_mol_atoms": {"50 K": 4.3, "100 K": 10.0, "200 K": 20.2, "298 K": 28.1, "600 K": 44.1, "1000 K": 56.5}, "isochoric_heat_capacity_J_per_K_mol_atoms": {"50 K": 5.9, "100 K": 11.1, "200 K": 18.2, "298 K": 21.3, "600 K": 23.9, "1000 K": 24.6}, "isochoric_specific_heat_at_298_K_J_per_g_K": 0.549, "mean_on_site_force_constant_N_per_m": {"In": 23, "Ga": 358, "V": 250, "F": 118}, "rms_displacement_along_one_axis_at_298_K_Å": {"In": 0.177, "Ga": 0.121, "V": 0.122, "F": 0.151}, "rms_displacement_along_one_axis_at_0_K_Å": {"In": 0.056, "Ga": 0.044, "V": 0.047, "F": 0.068}, "rms_displacement_by_axis_at_298_K_Å": {"In": {"c": 0.179, "perpendicular to c": 0.176}, "Ga": {"c": 0.146, "perpendicular to c": 0.106}, "V": {"c": 0.149, "perpendicular to c": 0.106}, "F": {"c": 0.17, "perpendicular to c": 0.141}}}, "ground_state": {"method": "r²SCAN+U", "program": "dft", "energy_above_hull_meV_per_atom": 40, "magnetic_order": "antiferromagnetic", "kind_of_order_is_decided_in_this_method": false}, "notes_on_the_results": {"notes": ["The zone's boundary is listed only where a wave doubles the cell. The softest mode there has 65% of its kinetic energy on In, 15% on F and 13% on Ga, and moves the atoms mostly perpendicular to c. In moves furthest.", "The forces are those of its calculated antiferromagnetic order at 0 K.", "The remaining notes are on the crystal's structure and ground state.", "The magnetic order is undecided, since the lowest states are too close to rank with confidence.", "The gap depends on the order: in r²SCAN+U and on the same k-points, another state, with a net moment of 3.0 μB per formula unit, has a gap that is 0.07 eV narrower."]}, "run_times": {"this_property": ["r²SCAN+U single point, 128 runs (spin-polarised): from 14 s (18 atoms, 96 k-points) to 49 s (36 atoms, 48 k-points) on 16 vCPUs (AMD EPYC), summing to 70 min.", "PBEsol+U single point (18 atoms, 36 k-points, spin-polarised): 15 s on 4 vCPUs (AMD EPYC).", "PBEsol+U relaxation, 2 runs (18 atoms, spin-polarised): 19 s (36 k-points, 6 steps) and 21 s (147 k-points, 2 steps) on 16 vCPUs (AMD EPYC).", "PBEsol+U single point with band energies, 2 runs (18 atoms, 147 k-points, spin-polarised): 26 s (bands at 15 k-points) and 34 s (bands at 80 k-points) on 16 vCPUs (AMD EPYC).", "PBEsol+U DFPT permittivity and Born charges with their ground state (18 atoms, 45 k-points, further k-points of its own for the field's response, spin-polarised): 47 s on 16 vCPUs (AMD EPYC).", "phonopy, phonon spectrum and thermal properties from given force constants (9 atoms): 3 s on 4 vCPUs (AMD EPYC).", "phonopy, phonon density of states from given force constants (9 atoms): 2 s on 4 vCPUs (AMD EPYC).", "phonopy, phonon dispersion from given force constants (9 atoms): 1 s on 4 vCPUs (AMD EPYC).", "Together these used 19 vCPU-hours."]}}